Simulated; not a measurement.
{"formula": "LaGd3S6", "space_group": "P2_1/m", "property": "refractive index and optical absorption", "method": {"name": "r²SCAN by independent particles, moved to HSE06's gap, without excitons, local fields, phonons or spin–orbit coupling", "program": "dft", "known_error": "We have no test on magnets, and in our tests on 54 other crystals with direct gaps over 1.2 eV, it missed the refractive index measured below the gap by 3% on average."}, "notes": ["In a magnet one shift for all transitions is crude, and those within an ion's own shell, which colour many such crystals, are missing. r²SCAN misplaces the f levels of La and Gd, so the transitions from or to them are unreliable.", "The onsets share the error of HSE06's gap. In our tests on 150 semiconductors to which it gave 1 to 4 eV, HSE06 missed the measured gap by 0.3 eV on average, and was up to about 1 eV too narrow in ionic ones.", "The remaining notes are on the crystal's structure and ground state.", "The gap in r²SCAN is typically 20 to 30% too narrow, by our tests.", "r²SCAN can choose the wrong magnetic order, or give one to a crystal that really has none."], "caution": "Some of these results are doubtful; see the notes after them.", "values": {"refractive_index_at_long_wavelengths": 2.51, "electronic_permittivity": 6.29, "refractive_index_at_589_nm": 2.69, "refractive_index_at_589_nm_by_polarisation": {"at 8° from a": 2.67, "along b": 2.7, "nearly perpendicular to the ab plane": 2.7}, "birefringence_at_long_wavelengths": 0.027, "birefringence_at_589_nm": 0.033, "abbe_number": null, "onset_of_direct_absorption_at_1_per_μm_eV": 2.56, "onset_above_band_gap_eV": 0.67, "onset_of_direct_absorption_at_10_per_μm_eV": 3.47, "direct_absorption_at_589_nm_per_μm": 0.021, "efficiency_of_an_ideal_solar_cell_0.5_μm_thick_by_direct_absorption_percent": 8.6}, "structure": {"cell": {"a": 11.19, "b": 4.057, "c": 11.482, "beta": 108.53}, "sites": [["La", "2e", 0.0499, 0.25, 0.1936], ["Gd", "2e", 0.1614, 0.25, 0.5868], ["Gd", "2e", 0.4423, 0.25, 0.3323], ["Gd", "2e", 0.68, 0.25, 0.0026], ["S", "2e", 0.1181, 0.25, 0.9623], ["S", "2e", 0.3953, 0.25, 0.5582], ["S", "2e", 0.4775, 0.25, 0.1105], ["S", "2e", 0.7337, 0.25, 0.7721], ["S", "2e", 0.805, 0.25, 0.2519], ["S", "2e", 0.9178, 0.25, 0.5941]], "relaxed_in": "r²SCAN", "starting_structure": "a guess, made by putting other elements into another crystal's structure, and relaxing or resizing it with learned potentials"}, "ground_state": {"method": "r²SCAN", "program": "dft", "energy_above_hull_meV_per_atom": 0, "magnetic_order": "antiferromagnetic", "kind_of_order_is_decided_in_this_method": false}, "notes_on_the_results": {"notes": ["Every transition is moved up by 0.46 eV, which makes the least direct gap 1.88 eV, as in HSE06. That is also its band gap.", "The transition across r²SCAN's least direct gap, at Γ, is forbidden or nearly so: its Kane energy 2|p|²/m is under 0.01 eV. The first transition at that point whose mean Kane energy is 1 eV or more lies 1.53 eV higher.", "Direct absorption that is under 1 per μm, but can still matter in a thick piece, begins at the least direct gap of 1.88 eV.", "Some polarisation reaches 1 per μm at 2.47 eV, and at 2.62 eV all of them do, a spread of 0.16 eV. The first polarisation lies at 32° from a and the last along b, 90° apart. In between, the strongest absorption falls back to 1.3 per μm, at 2.58 eV.", "Up to 9 eV, the mean ε₂, smoothed by 0.1 eV, has a peak of 8.3 at 7.2 eV.", "Light of 589 nm lies above the direct gap, so the index there is the real part of a complex one, which we haven't tested and which can change fast with the wavelength. The mean index rises by 0.1774 from 656 to 486 nm, for an Abbe number of 9.5, which doesn't count, since the crystal absorbs at or near those wavelengths.", "Sunlight (AM1.5G) offers 17.4 mA/cm² above the band gap of 1.88 eV, of which a film 500 nm thick on a mirror, with no reflection at its front, absorbs 6.0. With only the radiative loss of a perfect absorber with that gap, a film's efficiency would be 8.6%.", "The remaining notes are on the crystal's structure and ground state.", "The magnetic order is undecided, since the lowest states are too close to rank with confidence."]}, "run_times": {"this_property": ["HSE06 single point with band energies (20 atoms, 18 k-points, bands at 3 k-points, spin-polarised): 66 s on 16 vCPUs (AMD EPYC).", "PBEsol+U single point (20 atoms, 8 k-points, spin-polarised): 36 s on 4 vCPUs (Intel Xeon).", "HSE06 single point (20 atoms, 18 k-points, spin-polarised): 96 s on 16 vCPUs (Intel Xeon).", "r²SCAN single point with independent-particle optics (20 atoms, 84 k-points, 42-point k-mesh for the optics, 288 bands, k·p interpolation between the k-points, spin-polarised): 2.5 min on 16 vCPUs (AMD EPYC).", "r²SCAN single point with independent-particle optics (20 atoms, 84 k-points, 1 k-point for the optics, 126 empty bands, spin-polarised): 92 s on 16 vCPUs (AMD EPYC).", "Together these used 1.8 vCPU-hours."]}}